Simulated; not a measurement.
{"formula": "Na6Po2O", "space_group": "P-3m1", "property": "refractive index and optical absorption", "method": {"name": "r²SCAN by independent particles, moved to HSE06's gap, without excitons, local fields, phonons or spin–orbit coupling", "program": "dft", "known_error": "In our test on PbTe, whose gap spin–orbit coupling nearly closes, this method falsely made it a solar cell of 28% efficiency."}, "notes": ["If p, d or f levels of Po form a band edge, spin–orbit coupling mixes them, which can shrink the spread between polarisations.", "The onsets share the error of HSE06's gap. We have no test against measurement on compounds of Po or At, and in our tests on 56 of Tl, Pb or Bi, HSE06 without spin–orbit coupling missed the measured gap by 0.5 eV on average, and was usually too wide.", "The remaining notes are on the crystal's structure and ground state.", "Nearly all the compounds of Po from which the hull is built are copies of like elements' compounds, so a missing competing phase is likelier than usual.", "Without spin–orbit coupling, the gap in r²SCAN of a compound of Pb, Bi or Po can be far wider than the real one, as it is in PbTe and Bi₂Te₃.", "With spin–orbit coupling a gap in r²SCAN is usually too narrow, so it needn't be nearer the real one than the gap without."], "caution": "Some of these results are doubtful; see the notes after them.", "values": {"refractive_index_at_long_wavelengths": 2.31, "electronic_permittivity": 5.31, "refractive_index_at_589_nm": 2.57, "refractive_index_at_589_nm_by_polarisation": {"across c": 2.56, "along c": 2.6}, "birefringence_at_long_wavelengths": 0.038, "birefringence_at_589_nm": 0.044, "abbe_number": null, "onset_of_direct_absorption_at_1_per_μm_eV": 1.64, "onset_above_band_gap_eV": 0.25, "onset_of_direct_absorption_at_10_per_μm_eV": 2.76, "direct_absorption_at_589_nm_per_μm": 5.4, "efficiency_of_an_ideal_solar_cell_0.5_μm_thick_by_direct_absorption_percent": 24.1}, "structure": {"cell": {"a": 6.908, "c": 5.37}, "sites": [["Na", "6i", 0.164, 0.836, 0.2152], ["Po", "2d", "1/3", "2/3", 0.7185], ["O", "1a", 0, 0, 0]], "relaxed_in": "r²SCAN", "starting_structure": "a guess, made by putting other elements into another crystal's structure, with its cell estimated from like compounds, by learned potentials and a fit to DFT's volumes"}, "ground_state": {"method": "r²SCAN", "program": "dft", "energy_above_hull_meV_per_atom": 13, "magnetic_order": "none"}, "notes_on_the_results": {"notes": ["Spin–orbit coupling takes much of HSE06's least direct gap, so this spectrum, which lacks it, may be far from the real one.", "Every transition is moved up by 0.18 eV, which makes the least direct gap 1.60 eV, as in HSE06. The band gap in HSE06 is 1.39 eV, and without phonons nothing is absorbed between the two.", "The transition across r²SCAN's least direct gap, at Γ, is allowed: its Kane energy 2|p|²/m is 4.83 eV, as a mean over polarisations (7.2 across c and 0.00 along c). That is summed over the 2 transitions within about 0.03 eV of the lowest. Another strong transition lies only 0.08 eV higher, and isn't counted.", "Some polarisation reaches 1 per μm at 1.62 eV, and at 1.70 eV all of them do, a spread of 0.08 eV. By axis, it is first reached at 1.62 eV across c and 1.70 eV along c.", "Up to 9 eV, the mean ε₂, smoothed by 0.1 eV, has peaks of 7.5 at 4.7 eV and 7.5 at 5.5 eV.", "Light of 589 nm lies above the direct gap, so the index there is the real part of a complex one, which we haven't tested and which can change fast with the wavelength. The mean index rises by 0.0148 from 656 to 486 nm, for an Abbe number of 106.3, which doesn't count, since the crystal absorbs at or near those wavelengths.", "Sunlight (AM1.5G) offers 33.2 mA/cm² above the band gap of 1.39 eV, of which a film 500 nm thick on a mirror, with no reflection at its front, absorbs 24.0 by direct transitions. With only the radiative loss of a perfect absorber with that gap, a film's efficiency would be 24.1%.", "Spin–orbit coupling, which is left out, narrows the least direct gap by 0.66 eV, and may move the onsets by as much. The absorption at 589 nm could then be much stronger. A solar cell's efficiency could be far from this one."]}, "run_times": {"this_property": ["HSE06 single point with band energies (9 atoms, 80 k-points, bands at 4 k-points): 55 s on 16 vCPUs (Intel Xeon).", "r²SCAN single point with independent-particle optics, 2 runs (9 atoms, 96 k-points): 17 s (1 k-point for the optics, 14 empty bands) and 5.7 min (41 empty bands, k·p interpolation between the k-points) on 4 vCPUs (Intel Xeon).", "Together these used 39 vCPU-minutes."]}}